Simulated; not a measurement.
{"formula": "La4O4Se3", "space_group": "Amm2", "property": "large polarons", "method": {"name": "r²SCAN, by Fröhlich's model and Feynman's solution of it, from the band masses, the Born charges and the vibrations at Γ", "program": "dft", "known_error": "In our tests on six simple semiconductors and halides, the electrons' coupling lay within 20% of the value that follows from measurements in five (listed by Devreese, arXiv:cond-mat/0004497) and was half of it in CuCl (whose measured phonon we took from memory), and holes, edges of d or f bands and compounds of Pb, Bi or Po weren't tested."}, "notes": ["Spin–orbit coupling is left out. Where the edge is made of the p, d or f levels of Se, it can change a mass severalfold, and the other values change with the mass.", "Masses are in electron masses, at the polar phonons' energy from each band edge, and α is the Fröhlich coupling. The model leaves out short-range forces, which can trap a carrier whatever its α.", "Here k is in the reciprocal vectors of the cell that is given.", "The remaining notes are on the crystal's structure and ground state.", "The gap in r²SCAN is typically 20 to 30% too narrow, by our tests."], "structure": {"cell": {"a": 8.57, "b": 4.107, "c": 13.242}, "sites": [["La", "2a", 0, 0, 0], ["La", "2b", 0.5, 0, 0.0174], ["La", "4c", 0.2368, 0, 0.6844], ["O", "2a", 0, 0, 0.5864], ["O", "2b", 0.5, 0, 0.6148], ["O", "4c", 0.2439, 0, 0.0892], ["Se", "2a", 0, 0, 0.3105], ["Se", "4c", 0.3549, 0, 0.3568]], "relaxed_in": "r²SCAN", "starting_structure": "a measured one from the Crystallography Open Database"}, "values": {"electron_frohlich_coupling": 1.56, "electron_polaron_binding_meV": 59, "electron_polaron_mass_m_e": 0.45, "hole_frohlich_coupling": null, "hole_polaron_binding_meV": null, "hole_polaron_mass_m_e": null, "mean_longitudinal_polar_phonon_meV": 35}, "ground_state": {"method": "r²SCAN", "program": "dft", "energy_above_hull_meV_per_atom": 0, "magnetic_order": "none"}, "notes_on_the_results": {"notes": ["ε∞ is 7.12 and ε₀ is 23.7, and 1/ε∞ − 1/ε₀, as a mean over directions, is 0.102. The longitudinal polar modes that screen most lie between 15 and 61 meV. One mean stands for them only roughly.", "Electrons, at the zone-boundary point k = (0.5, 0, 0): the conductivity mass is 0.28, and α uses ⟨√m⟩² = 0.48. Summed over the polar modes, α is 1.56, and with a mean phonon of 37 meV the length √(ħ/2mω) is 14.6 Å. The polaron is bound by 58.8 meV, and its mass is 0.45. With the band's anisotropy, the coupling is taken to add to the polaron's mass as α = 2.44 would in a round band. By direction and band, the masses run from about 0.10 to 2.1 or more, so one mass stands for them only roughly.", "Holes, at a point near k = (0.5, 0.33, 0.92): the conductivity mass is 0.37, and α uses ⟨√m⟩² = 0.80. Summed over the polar modes, α is 2.02, and with a mean phonon of 37 meV the length √(ħ/2mω) is 11.3 Å. The polaron is bound by 77.5 meV, and its mass is 0.78. With the band's anisotropy, the coupling is taken to add to the polaron's mass as α = 3.40 would in a round band. By direction and band, the masses run from about 0.13 to 6.8 or more, so one mass stands for them only roughly. None of these numbers for the holes counts as a value, since in r²SCAN another valley at the zone-boundary point k = (0.5, 0, 0), or a flat stretch of the band, lies within 0.05 eV of their edge, and the model leaves that out."]}, "run_times": {"this_property": ["r²SCAN DFPT Γ-point phonons, permittivity and Born charges with their ground state (11 atoms, 80 k-points, 605-point k-mesh for the density and further k-points of its own for the field's response): 2.4 min on 16 vCPUs (AMD EPYC).", "r²SCAN single point with band energies, 4 runs (11 atoms, 48 k-points): from 10 s (bands at 1 k-point) to 23 s (bands at 56 k-points) on 4 vCPUs (AMD EPYC), summing to 62 s.", "r²SCAN single point with band energies (11 atoms, 48 k-points, bands at 204 k-points): 24 s on 16 vCPUs (AMD EPYC).", "Together these used 48 vCPU-minutes."]}}